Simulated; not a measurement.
{"formula": "LaScZn3", "space_group": "Cmcm", "property": "relaxed structure and formation energy", "method": {"name": "r²SCAN", "program": "dft", "known_error": "On alloys and other crystals with few anions or none in our tests, it missed measured formation enthalpies by 0.05 eV per atom and volumes by 1.5% on average. Its competing phases and elements may have used any of our builds. Put on one zero, their energies agreed within 0.13 meV per atom in nine of ten, but about one magnetic run in fifty ended in another state."}, "notes": ["A learned potential took the relaxation's first steps, and DFT finished it. No distortion of lower symmetry was looked for, except any that an order of spins or orbitals brings, so the crystal may be unstable against one.", "The hull is built from a list of measured and predicted phases of these elements, in the same method. Most of those were relaxed by a learned potential and then loosely by DFT, which in a few left the potential's cell as it was.", "In our tests the cohesive energies of 22 transition metals missed by 0.4 eV per atom on average, and a compound carries its elements' errors in proportion.", "The states at the Fermi level are averaged over about 0.1 eV.", "A label such as Zn1 counts that element's sites, in the structure's order.", "The formation energy is relative to double hcp La, hcp Sc (ferromagnetic in r²SCAN, unlike the real metal; the moments lower that metal by about 40 meV per Sc atom) and hcp Zn.", "Our list of phases has no other structure of this formula, so none was compared."], "caution": "Some of these results are doubtful; see the notes after them.", "structure": {"cell": {"a": 3.512, "b": 26.777, "c": 4.489}, "sites": [["La", "4c", 0, 0.0774, 0.25], ["Sc", "4c", 0, 0.788, 0.25], ["Zn", "4c", 0, 0.3716, 0.25], ["Zn", "4c", 0, 0.4759, 0.25], ["Zn", "4c", 0, 0.6818, 0.25]], "relaxed_in": "r²SCAN", "before_relaxation": {"source": "a calculated one from the Alexandria database", "space_group": "Cmcm", "cell": {"a": 3.476, "b": 27.002, "c": 4.547}, "sites": [["La", "4c", 0, 0.0772, 0.25], ["Sc", "4c", 0, 0.7873, 0.25], ["Zn", "4c", 0, 0.3718, 0.25], ["Zn", "4c", 0, 0.4756, 0.25], ["Zn", "4c", 0, 0.6821, 0.25]]}}, "values": {"formation_energy_eV_per_atom": -0.34, "energy_above_hull_meV_per_atom": 63, "cohesive_energy_eV_per_atom": 2.81, "band_gap_eV": 0.0, "states_at_fermi_level_per_eV_per_atom": 0.74, "unenhanced_sommerfeld_coefficient_mJ_per_K2_per_mol_of_atoms": 1.74, "density_g_per_cm3": 5.98, "volume_Å3_per_atom": 21.11, "magnetic_order": "ferromagnetic", "kind_of_order_is_decided_in_this_method": false, "net_moment_μB_per_formula_unit": 0.52, "dimensions_of_bonding": 3, "is_polar": false, "nearest_neighbours_Å": {"Zn–Zn": 2.59, "Sc–Zn": 2.84, "La–Zn": 3.16}, "neighbours": {"La": "12 Zn at 3.16 to 3.30 Å and 2 La at 3.51 Å", "Sc": "7 Zn (1 at 2.84, 2 at 2.85 and 4 at 2.96 Å) and 6 Sc (4 at 3.50 and 2 at 3.51 Å)", "Zn1": "3 Zn (2 at 2.66 and 1 at 2.79 Å), 2 Sc at 2.85 Å and 4 La at 3.16 Å", "Zn2": "3 Zn (2 at 2.59 and 1 at 2.79 Å) and 6 La (4 at 3.19 and 2 at 3.24 Å)", "Zn3": "2 Zn at 2.66 Å, 5 Sc (1 at 2.84 and 4 at 2.96 Å) and 2 La at 3.30 Å"}, "lowest_mixture_of_other_formulas": [{"formula": "LaZn2", "space_group": "Imma", "share_of_atoms": 0.6, "formation_energy_eV_per_atom": -0.4, "structure_is_from": "the Materials Project"}, {"formula": "ScZn", "space_group": "Pm-3m", "share_of_atoms": 0.4, "formation_energy_eV_per_atom": -0.407, "structure_is_from": "the Materials Project"}], "energy_above_that_mixture_meV_per_atom": 63}, "notes_on_the_results": {"notes": ["The magnetic order is undecided, since a rougher run with opposed spins, which are slight within the atomic spheres, ended near or below parallel spins and wasn't followed up. DFT often gives a metal weak moments that the real one lacks, so this one's may not be real."]}, "run_times": {"relaxation_and_ground_state": ["The learned potential PET-MAD, first guess at the structure, which DFT may not use (10 atoms): 10 s on 4 vCPUs (AMD EPYC).", "r²SCAN single point, 7 runs (10 atoms): from 16 s (160 k-points, light settings) to 1.9 min (160 k-points, spin-polarised, light settings) on 4 vCPUs (AMD EPYC), summing to 4.9 min.", "r²SCAN single point, 5 runs (spin-polarised): from 13 s to 25 s (both of those: 20 atoms, 80 k-points, light settings) on 16 vCPUs (AMD EPYC), summing to 1.7 min.", "r²SCAN relaxation, 2 runs (10 atoms, 336 k-points): 12 s (3 steps) and 28 s (spin-polarised, 5 steps) on 16 vCPUs (AMD EPYC).", "r²SCAN single point with band energies (10 atoms, 495 k-points, bands at 179 k-points, spin-polarised): 30 s on 16 vCPUs (AMD EPYC).", "Together these used 66 vCPU-minutes."]}}